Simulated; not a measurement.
{"formula": "W3Al2Si4", "space_group": "C2", "property": "plasma frequency and Fermi velocity", "method": {"name": "r²SCAN", "program": "The DFT code and BoltzTraP2 26.3.1", "known_error": "In our tests on 28 metals, its plasma frequencies missed the measured ones by 13% in the median and were mostly too high, most of all in the magnets Fe and FeSn, at 1.7 and 2.6 times the measured."}, "notes": ["BoltzTraP2 interpolated the bands from 438 irreducible k-points. The sums over the Fermi surface are at 300 K, without spin–orbit coupling. The plasma frequency is Drude's, unscreened. All electrons are taken to have one mean free path λ, which isn't calculated. Correlations that make electrons heavier are left out."], "structure": {"cell": {"a": 4.685, "b": 8.152, "c": 6.546, "beta": 90.17}, "sites": [["W", "2a", 0, 0, 0], ["W", "4c", 0.2484, 0.7459, 0.3233], ["Al", "4c", 0.2418, 0.4158, 0.3387], ["Si", "2a", 0, 0.3419, 0], ["Si", "2a", 0, 0.6563, 0], ["Si", "4c", 0.2449, 0.5817, 0.6674]], "relaxed_in": "r²SCAN", "starting_structure": "a calculated one, made by putting other elements into a structure from the Materials Project or the Crystallography Open Database and relaxing it with the learned potential PET-OMat"}, "values": {"plasma_frequency_eV": 2.8, "rms_fermi_velocity_1e5_m_per_s": 3.29, "resistivity_times_mean_free_path_1e-16_ohm_m2": 24.2, "lowest_plasma_frequency_eV": 2.08, "highest_plasma_frequency_eV": 3.68, "resistivity_times_mean_free_path_along_best_axis_1e-16_ohm_m2": 16.3, "resistivity_times_mean_free_path_along_worst_axis_1e-16_ohm_m2": 33.2}, "ground_state": {"method": "r²SCAN", "program": "dft", "energy_above_hull_meV_per_atom": 0, "magnetic_order": "none"}, "notes_on_the_results": {"notes": ["The plasma frequency is 3.68 eV along c, 2.37 along b and 2.08 along a, with a root mean square of 2.80. On their own k-mesh, these sums have 0.38 states per eV and atom at the Fermi level.", "The resistivity times λ is 16.3 × 10⁻¹⁶ Ω m² at 2° from the normal to the ab plane, 30.8 along b and 33.2 at 2° from a, with a harmonic mean of 24.2."]}, "run_times": {"this_property": ["r²SCAN single point with band energies (9 atoms, 360 k-points, bands at 171 k-points): 10 s on 16 vCPUs (AMD EPYC).", "r²SCAN single point with band energies, 2 runs (9 atoms, 360 k-points): 25 s (bands at 320 k-points) and 84 s (bands at 438 k-points) on 4 vCPUs (Intel Xeon).", "BoltzTraP2, band interpolation and Boltzmann transport, 2 runs (9 atoms, 3 bands): 3 s (171 irreducible k-points) and 4 s (438 irreducible k-points) on 4 vCPUs (Intel Xeon).", "Together these used 10 vCPU-minutes."]}}